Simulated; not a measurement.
{"formula": "Ca3SiO", "space_group": "Pnma", "property": "band gap under pressure", "method": {"name": "r²SCAN, from cells of slightly less and more volume with the shape and atoms relaxed, at 0 K", "program": "dft", "known_error": "In our tests of r²SCAN on nine mostly stiff crystals without moments, the gap's dE/d ln V was on average 1.0 eV from the measured one and its dE/dP 7 meV per GPa, though a soft crystal's error per GPa can be many times that."}, "caution": "Some of these results are doubtful; see the notes after them.", "values": {"gap_slope_with_pressure_meV_per_GPa": -41.8, "gap_slope_with_log_volume_eV": 2.67, "least_direct_gap_slope_with_log_volume_eV": 2.67, "hydrostatic_bulk_modulus_GPa": 64.0}, "structure": {"cell": {"a": 6.638, "b": 9.397, "c": 6.656}, "sites": [["Ca", "4c", -0.0017, 0.25, 0.0343], ["Ca", "8d", 0.2362, 0.5176, 0.2638], ["Si", "4c", 0.0056, 0.25, 0.5007], ["O", "4a", 0, 0, 0]], "relaxed_in": "r²SCAN", "starting_structure": "a measured one from the Crystallography Open Database"}, "ground_state": {"method": "r²SCAN", "program": "dft", "energy_above_hull_meV_per_atom": 0, "band_gap_eV": 0.33, "magnetic_order": "none"}, "notes_on_the_results": {"notes": ["With 1% less and more volume (steps of 0.01 in ln V), and the shape and atoms relaxed, the pressure changes by +0.65 and −0.63 GPa, which is a bulk modulus of 64.0 GPa. Each 1% of volume changes a by 0.33%, b by 0.35% and c by 0.32%.", "The r²SCAN gap changes by −27 meV when squeezed and by +27 meV when stretched, so dE/d ln V is 2.67 eV and dE/dP is −41.8 meV per GPa.", "The gap stays direct, so the least direct gap has nearly the same slope.", "Its elastic constants didn't settle whether the structure is mechanically stable, and these results are for it with its symmetry kept.", "The remaining notes are on the crystal's structure and ground state.", "In r²SCAN, a gap as narrow as this crystal's is often half the real one, or less."]}, "run_times": {"this_property": ["r²SCAN relaxation in a fixed cell, 6 runs (20 atoms, 96 k-points): from 12 s (1 step) to 2.0 min (10 steps) on 16 vCPUs (AMD EPYC), summing to 5.8 min.", "r²SCAN single point with band energies, 3 runs (20 atoms, 72 k-points, bands at 52 k-points): 7 to 9 s each on 16 vCPUs (AMD EPYC), summing to 24 s.", "Together these used 99 vCPU-minutes."]}}